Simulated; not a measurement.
{"material": "amorphous Si₀.₇Ti₀.₃O₂ on GaN", "family": "amorphous insulators on GaN and silicon carbide", "design": {"channel": "GaN", "host": "Si", "guest": "Ti", "share": 0.3, "nitrogen": 0}, "what": "one periodic stack of amorphous Si₀.₇Ti₀.₃O₂ and GaN(0001), with two interfaces", "formula": "Ga120Ti12H18N120O89Si28", "method": "Quenched from the melt with the learned potential PET-MAD, and partly relaxed in r²SCAN with the channel's inner planes held. The barriers use this stack's line-up, HSE06 edges for the channel, and dielectric-dependent PBE0 edges for the vibrating glass. The channel is two mirrored halves, whose backs are capped with hydrogen and face each other across a gap.", "check_against_measurements": {"summary": "Barriers for holes were compared with 18 photoemission values from three groups, mostly of simple oxides on GaN. A change of insulator within one group's values was 0.63 eV off, against 1.03 eV for predicting no change, but among the metal oxides alone it was hardly better than predicting no change. Barriers for electrons failed the same check (1.6 eV off, no better than no change), and oxynitrides, the interface's own dipole and the other properties are unchecked.", "properties": {"barrier for holes": {"bar": "missed, with an error in a change of 0.63 eV, where 0.5 was allowed and predicting no change gives 1.03", "least_change_taken_as_resolved": "0.65 eV"}}, "failed": {"barrier for electrons": "an error in a change of 1.63 eV, against a bar of 0.50 and 1.60 for predicting no change"}}, "known_limit": "Against 12 measured cases on GaN and SiC, ten of this method's conduction edges were within about 0.8 eV, as often high as low. MgO's was about 3 eV too low, and that of an oxide of Al and Ti 1.5 eV too high. So a change in the barrier for electrons between insulators was no better than predicting none.", "caveats": ["By our own rule, a cell is partly crystallised if its cations' strongest Bragg peak is over half a perfect crystal's. Glassy ones have 0.15 to 0.4 of it, and some lie between.", "The hybrid's gaps of these glasses can miss those of real films by about 2 eV either way. Silica's is 9.9 eV against a measured 8.9 (Afanas'ev and Stesmans, 2000), and MgO's barriers on GaN are 2.3 eV for holes and 0.1 for electrons, against a measured 1.2 and 2.8 (Supardan and colleagues, 2019)."], "against_photoemission": "This very pair wasn't compared. In the check's SiO₂ on GaN, the barrier for holes is within 0.1 eV of the median of 2 series of measurements (whose values span 1.2 eV). This design may miss by another amount.", "quench_ps": 13.8, "partly_crystallised": false, "strongest_bragg_peak_of_the_cations": 0.215, "barriers_ev": {"electrons": 1.95, "holes": 2.107}, "r2scan_gap_at_one_k_point_ev": 1.733, "largest_force_left_ev_angstrom": 0.124, "structure_from_learned_potential": {"lattice_angstrom": [[9.567, 5.524, 0.0], [-9.567, 5.524, 0.0], [0.0, 0.0, 48.217]], "sites_fractional": [["Ga", 0.9988, 0.5032, 0.5822], ["Ga", 0.1674, 0.8349, 0.5797], ["Ga", 0.0016, 0.9964, 0.5806], ["Ga", 0.1703, 0.3404, 0.58], ["Ga", 0.3417, 0.6715, 0.5812], ["Ga", 0.3307, 0.1676, 0.5824], ["Ga", 0.5011, 0.5005, 0.5803], ["Ga", 0.6695, 0.8358, 0.581], ["Ga", 0.4993, 0.9978, 0.5821], ["Ga", 0.6686, 0.3332, 0.5797], ["Ga", 0.8312, 0.6666, 0.5815], ["Ga", 0.8425, 0.1683, 0.5836], ["N", 0.1704, 0.6649, 0.5691], ["N", 0.3351, 0.0029, 0.5686], ["N", 0.1653, 0.1709, 0.5682], ["N", 0.3369, 0.5035, 0.5681], ["N", 0.5022, 0.8349, 0.5671], ["N", 0.4992, 0.3307, 0.5681], ["N", 0.6665, 0.6686, 0.5677], ["N", 0.8375, 0.0024, 0.5687], ["N", 0.6716, 0.1654, 0.5703], ["N", 0.8349, 0.5013, 0.5677], ["N", 0.9981, 0.8277, 0.5671], ["N", 0.0014, 0.3386, 0.5687], ["Ga", 0.1671, 0.6658, 0.5282], ["Ga", 0.3341, 0.0009, 0.5281], ["Ga", 0.1666, 0.1671, 0.5279], ["Ga", 0.334, 0.5008, 0.5276], ["Ga", 0.5002, 0.8334, 0.5276], ["Ga", 0.4993, 0.3324, 0.5279], ["Ga", 0.667, 0.6673, 0.5277], ["Ga", 0.8339, 0.0006, 0.5282], ["Ga", 0.6676, 0.1658, 0.5287], ["Ga", 0.8341, 0.5008, 0.5277], ["Ga", 0.9992, 0.8321, 0.5274], ["Ga", 0.9995, 0.3339, 0.5282], ["N", 0.0, 0.5, 0.5148], ["N", 0.1667, 0.8333, 0.5148], ["N", 0.0, 0.0, 0.5148], ["N", 0.1667, 0.3333, 0.5148], ["N", 0.3333, 0.6667, 0.5148], ["N", 0.3333, 0.1667, 0.5148], ["N", 0.5, 0.5, 0.5148], ["N", 0.6667, 0.8333, 0.5148], ["N", 0.5, 0.0, 0.5148], ["N", 0.6667, 0.3333, 0.5148], ["N", 0.8333, 0.6667, 0.5148], ["N", 0.8333, 0.1667, 0.5148], ["Ga", 0.0, 0.5, 0.4742], ["Ga", 0.1667, 0.8333, 0.4742], ["Ga", 0.0, 0.0, 0.4742], ["Ga", 0.1667, 0.3333, 0.4742], ["Ga", 0.3333, 0.6667, 0.4742], ["Ga", 0.3333, 0.1667, 0.4742], ["Ga", 0.5, 0.5, 0.4742], ["Ga", 0.6667, 0.8333, 0.4742], ["Ga", 0.5, 0.0, 0.4742], ["Ga", 0.6667, 0.3333, 0.4742], ["Ga", 0.8333, 0.6667, 0.4742], ["Ga", 0.8333, 0.1667, 0.4742], ["N", 0.1667, 0.6667, 0.4609], ["N", 0.3333, 1.0, 0.4609], ["N", 0.1667, 0.1667, 0.4609], ["N", 0.3333, 0.5, 0.4609], ["N", 0.5, 0.8333, 0.4609], ["N", 0.5, 0.3333, 0.4609], ["N", 0.6667, 0.6667, 0.4609], ["N", 0.8333, 1.0, 0.4609], ["N", 0.6667, 0.1667, 0.4609], ["N", 0.8333, 0.5, 0.4609], ["N", 0.0, 0.8333, 0.4609], ["N", 1.0, 0.3333, 0.4609], ["Ga", 0.1667, 0.6667, 0.4203], ["Ga", 0.3333, 1.0, 0.4203], ["Ga", 0.1667, 0.1667, 0.4203], ["Ga", 0.3333, 0.5, 0.4203], ["Ga", 0.5, 0.8333, 0.4203], ["Ga", 0.5, 0.3333, 0.4203], ["Ga", 0.6667, 0.6667, 0.4203], ["Ga", 0.8333, 1.0, 0.4203], ["Ga", 0.6667, 0.1667, 0.4203], ["Ga", 0.8333, 0.5, 0.4203], ["Ga", 0.0, 0.8333, 0.4203], ["Ga", 1.0, 0.3333, 0.4203], ["N", 0.0, 0.5, 0.407], ["N", 0.1667, 0.8333, 0.407], ["N", 0.0, 0.0, 0.407], ["N", 0.1667, 0.3333, 0.407], ["N", 0.3333, 0.6667, 0.407], ["N", 0.3333, 0.1667, 0.407], ["N", 0.5, 0.5, 0.407], ["N", 0.6667, 0.8333, 0.407], ["N", 0.5, 0.0, 0.407], ["N", 0.6667, 0.3333, 0.407], ["N", 0.8333, 0.6667, 0.407], ["N", 0.8333, 0.1667, 0.407], ["Ga", 0.0, 0.5, 0.3664], ["Ga", 0.1667, 0.8333, 0.3664], ["Ga", 0.0, 0.0, 0.3664], ["Ga", 0.1667, 0.3333, 0.3664], ["Ga", 0.3333, 0.6667, 0.3664], ["Ga", 0.3333, 0.1667, 0.3664], ["Ga", 0.5, 0.5, 0.3664], ["Ga", 0.6667, 0.8333, 0.3664], ["Ga", 0.5, 0.0, 0.3664], ["Ga", 0.6667, 0.3333, 0.3664], ["Ga", 0.8333, 0.6667, 0.3664], ["Ga", 0.8333, 0.1667, 0.3664], ["N", 0.1667, 0.6667, 0.3532], ["N", 0.3333, 1.0, 0.3532], ["N", 0.1667, 0.1667, 0.3532], ["N", 0.3333, 0.5, 0.3532], ["N", 0.5, 0.8333, 0.3532], ["N", 0.5, 0.3333, 0.3532], ["N", 0.6667, 0.6667, 0.3532], ["N", 0.8333, 1.0, 0.3532], ["N", 0.6667, 0.1667, 0.3532], ["N", 0.8333, 0.5, 0.3532], ["N", 0.0, 0.8333, 0.3532], ["N", 1.0, 0.3333, 0.3532], ["H", 0.3333, 1.0, 0.332], ["H", 0.1667, 0.1667, 0.332], ["H", 0.3333, 0.5, 0.332], ["H", 0.5, 0.8333, 0.332], ["H", 0.6667, 0.6667, 0.332], ["H", 0.6667, 0.1667, 0.332], ["H", 0.8333, 0.5, 0.332], ["H", 0.0, 0.8333, 0.332], ["H", 1.0, 0.3333, 0.332], ["Ga", 0.0041, 0.5021, 0.9999], ["Ga", 0.1617, 0.8284, 0.9992], ["Ga", 0.0015, 0.0074, 0.0004], ["Ga", 0.1705, 0.3382, 1.0], ["Ga", 0.3426, 0.6675, 0.0005], ["Ga", 0.3327, 0.1684, 0.0014], ["Ga", 0.5043, 0.5024, 0.9998], ["Ga", 0.6727, 0.8336, 0.0004], ["Ga", 0.4949, 0.0011, 1.0], ["Ga", 0.6682, 0.3332, 0.9993], ["Ga", 0.8355, 0.6659, 0.0003], ["Ga", 0.8422, 0.1759, 0.9978], ["N", 0.1724, 0.6666, 0.0126], ["N", 0.3284, 0.9962, 0.0134], ["N", 0.1678, 0.1715, 0.0138], ["N", 0.3388, 0.5016, 0.0137], ["N", 0.5075, 0.8405, 0.013], ["N", 0.5025, 0.3347, 0.0132], ["N", 0.6701, 0.6692, 0.0143], ["N", 0.8317, 0.0048, 0.0131], ["N", 0.6671, 0.1637, 0.012], ["N", 0.8373, 0.4988, 0.0129], ["N", 0.0, 0.8371, 0.0128], ["N", 0.0036, 0.3382, 0.0141], ["Ga", 0.1674, 0.6664, 0.0535], ["Ga", 0.3326, 0.9991, 0.0539], ["Ga", 0.1666, 0.1676, 0.054], ["Ga", 0.3341, 0.4999, 0.0538], ["Ga", 0.5017, 0.8349, 0.0537], ["Ga", 0.5008, 0.3341, 0.0536], ["Ga", 0.6669, 0.667, 0.0541], ["Ga", 0.8326, 0.001, 0.0535], ["Ga", 0.6674, 0.166, 0.053], ["Ga", 0.8338, 0.4994, 0.0536], ["Ga", 0.9999, 0.8341, 0.0535], ["Ga", 0.0003, 0.3338, 0.0539], ["N", 0.0, 0.5, 0.0671], ["N", 0.1667, 0.8333, 0.0671], ["N", 0.0, 0.0, 0.0671], ["N", 0.1667, 0.3333, 0.0671], ["N", 0.3333, 0.6667, 0.0671], ["N", 0.3333, 0.1667, 0.0671], ["N", 0.5, 0.5, 0.0671], ["N", 0.6667, 0.8333, 0.0671], ["N", 0.5, 0.0, 0.0671], ["N", 0.6667, 0.3333, 0.0671], ["N", 0.8333, 0.6667, 0.0671], ["N", 0.8333, 0.1667, 0.0671], ["Ga", 0.0, 0.5, 0.1077], ["Ga", 0.1667, 0.8333, 0.1077], ["Ga", 0.0, 0.0, 0.1077], ["Ga", 0.1667, 0.3333, 0.1077], ["Ga", 0.3333, 0.6667, 0.1077], ["Ga", 0.3333, 0.1667, 0.1077], ["Ga", 0.5, 0.5, 0.1077], ["Ga", 0.6667, 0.8333, 0.1077], ["Ga", 0.5, 0.0, 0.1077], ["Ga", 0.6667, 0.3333, 0.1077], ["Ga", 0.8333, 0.6667, 0.1077], ["Ga", 0.8333, 0.1667, 0.1077], ["N", 0.1667, 0.6667, 0.121], ["N", 0.3333, 1.0, 0.121], ["N", 0.1667, 0.1667, 0.121], ["N", 0.3333, 0.5, 0.121], ["N", 0.5, 0.8333, 0.121], ["N", 0.5, 0.3333, 0.121], ["N", 0.6667, 0.6667, 0.121], ["N", 0.8333, 1.0, 0.121], ["N", 0.6667, 0.1667, 0.121], ["N", 0.8333, 0.5, 0.121], ["N", 0.0, 0.8333, 0.121], ["N", 1.0, 0.3333, 0.121], ["Ga", 0.1667, 0.6667, 0.1616], ["Ga", 0.3333, 1.0, 0.1616], ["Ga", 0.1667, 0.1667, 0.1616], ["Ga", 0.3333, 0.5, 0.1616], ["Ga", 0.5, 0.8333, 0.1616], ["Ga", 0.5, 0.3333, 0.1616], ["Ga", 0.6667, 0.6667, 0.1616], ["Ga", 0.8333, 1.0, 0.1616], ["Ga", 0.6667, 0.1667, 0.1616], ["Ga", 0.8333, 0.5, 0.1616], ["Ga", 0.0, 0.8333, 0.1616], ["Ga", 1.0, 0.3333, 0.1616], ["N", 0.0, 0.5, 0.1749], ["N", 0.1667, 0.8333, 0.1749], ["N", 0.0, 0.0, 0.1749], ["N", 0.1667, 0.3333, 0.1749], ["N", 0.3333, 0.6667, 0.1749], ["N", 0.3333, 0.1667, 0.1749], ["N", 0.5, 0.5, 0.1749], ["N", 0.6667, 0.8333, 0.1749], ["N", 0.5, 0.0, 0.1749], ["N", 0.6667, 0.3333, 0.1749], ["N", 0.8333, 0.6667, 0.1749], ["N", 0.8333, 0.1667, 0.1749], ["Ga", 0.0, 0.5, 0.2155], ["Ga", 0.1667, 0.8333, 0.2155], ["Ga", 0.0, 0.0, 0.2155], ["Ga", 0.1667, 0.3333, 0.2155], ["Ga", 0.3333, 0.6667, 0.2155], ["Ga", 0.3333, 0.1667, 0.2155], ["Ga", 0.5, 0.5, 0.2155], ["Ga", 0.6667, 0.8333, 0.2155], ["Ga", 0.5, 0.0, 0.2155], ["Ga", 0.6667, 0.3333, 0.2155], ["Ga", 0.8333, 0.6667, 0.2155], ["Ga", 0.8333, 0.1667, 0.2155], ["N", 0.1667, 0.6667, 0.2287], ["N", 0.3333, 1.0, 0.2287], ["N", 0.1667, 0.1667, 0.2287], ["N", 0.3333, 0.5, 0.2287], ["N", 0.5, 0.8333, 0.2287], ["N", 0.5, 0.3333, 0.2287], ["N", 0.6667, 0.6667, 0.2287], ["N", 0.8333, 1.0, 0.2287], ["N", 0.6667, 0.1667, 0.2287], ["N", 0.8333, 0.5, 0.2287], ["N", 0.0, 0.8333, 0.2287], ["N", 1.0, 0.3333, 0.2287], ["H", 0.3333, 1.0, 0.2499], ["H", 0.1667, 0.1667, 0.2499], ["H", 0.3333, 0.5, 0.2499], ["H", 0.5, 0.8333, 0.2499], ["H", 0.6667, 0.6667, 0.2499], ["H", 0.6667, 0.1667, 0.2499], ["H", 0.8333, 0.5, 0.2499], ["H", 0.0, 0.8333, 0.2499], ["H", 1.0, 0.3333, 0.2499], ["O", 0.6485, 0.2891, 0.9633], ["O", 0.0642, 0.3727, 0.664], ["O", 0.5309, 0.535, 0.9628], ["O", 0.0645, 0.255, 0.8657], ["O", 0.3553, 0.4875, 0.6732], ["Si", 0.7489, 0.7619, 0.8523], ["O", 0.6967, 0.052, 0.8738], ["O", 0.9798, 0.5175, 0.6221], ["O", 0.2625, 0.2493, 0.7963], ["Si", 0.9554, 0.3324, 0.6918], ["O", 0.6706, 0.4629, 0.6609], ["O", 0.0203, 0.5065, 0.9567], ["O", 0.2165, 0.653, 0.6602], ["Si", 0.7648, 0.9067, 0.7386], ["O", 0.6158, 0.707, 0.6902], ["O", 0.7863, 0.6308, 0.6185], ["Si", 0.6891, 0.0309, 0.907], ["O", 0.1707, 0.3797, 0.9634], ["O", 0.9181, 0.9881, 0.7259], ["O", 0.4562, 0.9295, 0.847], ["O", 0.9528, 0.8775, 0.9275], ["O", 0.2299, 0.9703, 0.9226], ["O", 0.1121, 0.1185, 0.901], ["Si", 0.3594, 0.0734, 0.9427], ["O", 0.5792, 0.6711, 0.8615], ["Si", 0.6434, 0.3302, 0.8311], ["O", 0.0764, 0.1881, 0.7577], ["Si", 0.0329, 0.3595, 0.9482], ["O", 0.8896, 0.2389, 0.9615], ["O", 0.294, 0.1564, 0.6191], ["O", 0.495, 0.4814, 0.7184], ["O", 0.5338, 0.8587, 0.665], ["O", 0.9795, 0.6694, 0.7843], ["Si", 0.2961, 0.8238, 0.8408], ["O", 0.0581, 0.369, 0.9148], ["O", 0.7665, 0.9482, 0.7709], ["O", 0.6745, 0.3628, 0.6179], ["O", 0.3715, 0.9953, 0.7076], ["O", 0.683, 0.6412, 0.9167], ["Si", 0.4362, 0.5147, 0.8667], ["O", 0.096, 0.163, 0.6503], ["O", 0.4137, 0.714, 0.9648], ["O", 0.4181, 0.9745, 0.9591], ["O", 0.9955, 0.0731, 0.8087], ["O", 0.1094, 0.7717, 0.9631], ["Ti", 0.0562, 0.088, 0.8635], ["O", 0.1751, 0.3871, 0.6192], ["Si", 0.095, 0.9713, 0.9104], ["Si", 0.3559, 0.3857, 0.6997], ["Si", 0.0429, 0.2632, 0.6383], ["O", 0.6836, 0.9817, 0.8215], ["O", 0.8151, 0.3032, 0.6732], ["Si", 0.1148, 0.1277, 0.7843], ["O", 0.5397, 0.8931, 0.9141], ["O", 0.0205, 0.9605, 0.6163], ["Ti", 0.8087, 0.4252, 0.6496], ["O", 0.4797, 0.1757, 0.9216], ["Si", 0.0957, 0.5512, 0.8364], ["O", 0.7181, 0.4116, 0.9146], ["Si", 0.1279, 0.3979, 0.8842], ["Si", 0.9168, 0.5441, 0.8067], ["Si", 0.8669, 0.9423, 0.9428], ["Si", 0.5256, 0.847, 0.6317], ["Ti", 0.2947, 0.8257, 0.7221], ["O", 0.0661, 0.481, 0.8663], ["O", 0.4879, 0.4276, 0.8853], ["Si", 0.3384, 0.2789, 0.8263], ["O", 0.2262, 0.1522, 0.8462], ["Ti", 0.2733, 0.5347, 0.6481], ["O", 0.2076, 0.3218, 0.7145], ["Si", 0.6803, 0.6404, 0.9496], ["Ti", 0.3982, 0.8126, 0.9386], ["Ti", 0.805, 0.9394, 0.8069], ["Ti", 0.1488, 0.8434, 0.7836], ["Si", 0.6222, 0.0407, 0.8446], ["O", 0.7745, 0.5928, 0.7126], ["O", 0.2981, 0.5004, 0.8826], ["O", 0.4879, 0.9587, 0.619], ["O", 0.6602, 0.9311, 0.7174], ["O", 0.3772, 0.2634, 0.6852], ["O", 0.8061, 0.6277, 0.9635], ["O", 0.063, 0.9032, 0.8789], ["O", 0.1639, 0.8055, 0.6171], ["O", 0.2, 0.7835, 0.8682], ["O", 0.238, 0.8838, 0.8164], ["O", 0.6616, 0.8536, 0.6183], ["Si", 0.1495, 0.0617, 0.6358], ["O", 0.9799, 0.4628, 0.711], ["O", 0.935, 0.601, 0.6681], ["O", 0.8194, 0.6797, 0.8683], ["O", 0.6927, 0.4152, 0.8592], ["O", 0.9749, 0.0475, 0.965], ["O", 0.9884, 0.6227, 0.8377], ["O", 0.9939, 0.6557, 0.9112], ["O", 0.6947, 0.7355, 0.7406], ["O", 0.2287, 0.6938, 0.9248], ["O", 0.4845, 0.2806, 0.822], ["O", 0.3988, 0.748, 0.7104], ["Ti", 0.9428, 0.6061, 0.7067], ["O", 0.7523, 0.759, 0.8183], ["Si", 0.6438, 0.2653, 0.9309], ["O", 0.257, 0.6657, 0.8297], ["Si", 0.6436, 0.4951, 0.6294], ["O", 0.2657, 0.8304, 0.759], ["O", 0.5033, 0.4841, 0.6184], ["O", 0.7097, 0.1726, 0.9202], ["O", 0.8582, 0.9315, 0.8566], ["O", 0.9545, 0.2073, 0.7077], ["Si", 0.0818, 0.6603, 0.9393], ["Si", 0.6451, 0.6245, 0.7155], ["Si", 0.5535, 0.8122, 0.696], ["O", 0.0116, 0.4648, 0.8086], ["O", 0.377, 0.4342, 0.8372], ["O", 0.6535, 0.1899, 0.833], ["O", 0.1534, 0.0792, 0.7143], ["O", 0.126, 0.9885, 0.7756], ["O", 0.3906, 0.6816, 0.6211], ["O", 0.9017, 0.1984, 0.6208], ["Si", 0.0597, 0.1563, 0.7241], ["O", 0.1772, 0.9795, 0.6609], ["O", 0.1095, 0.7573, 0.7109], ["Ti", 0.0894, 0.6837, 0.6431], ["O", 0.8112, 0.0056, 0.9192], ["Ti", 0.2755, 0.0774, 0.6922], ["Ti", 0.0145, 0.7199, 0.8758], ["Ti", 0.6743, 0.5067, 0.8908], ["O", 0.3092, 0.1461, 0.9643], ["O", 0.7528, 0.4345, 0.8066], ["O", 0.7258, 0.8135, 0.9597]]}, "structure_after_r2scan": {"lattice_angstrom": [[9.567, 5.524, 0.0], [-9.567, 5.524, 0.0], [0.0, 0.0, 48.217]], "sites_fractional": [["Ga", 0.9956, 0.4995, 0.5821], ["Ga", 0.1656, 0.8317, 0.5807], ["Ga", 0.9993, 0.9937, 0.581], ["Ga", 0.1675, 0.3374, 0.5804], ["Ga", 0.339, 0.668, 0.5816], ["Ga", 0.3282, 0.1642, 0.583], ["Ga", 0.4989, 0.4978, 0.5807], ["Ga", 0.6674, 0.8327, 0.5817], ["Ga", 0.4979, 0.9947, 0.5829], ["Ga", 0.6661, 0.3304, 0.5797], ["Ga", 0.8294, 0.6644, 0.582], ["Ga", 0.8402, 0.1651, 0.5836], ["N", 0.168, 0.6622, 0.5694], ["N", 0.3336, 0.9997, 0.5692], ["N", 0.1636, 0.1684, 0.5685], ["N", 0.3344, 0.5005, 0.5685], ["N", 0.5001, 0.8318, 0.5675], ["N", 0.4965, 0.328, 0.5684], ["N", 0.6649, 0.6659, 0.568], ["N", 0.8347, 0.999, 0.5689], ["N", 0.6696, 0.1627, 0.5705], ["N", 0.8326, 0.499, 0.5678], ["N", 0.9971, 0.8258, 0.5675], ["N", 0.9994, 0.3357, 0.5688], ["Ga", 0.1669, 0.6657, 0.5283], ["Ga", 0.3339, 0.0004, 0.5285], ["Ga", 0.1664, 0.1668, 0.5281], ["Ga", 0.3338, 0.5005, 0.5277], ["Ga", 0.5001, 0.8332, 0.5278], ["Ga", 0.4988, 0.3321, 0.528], ["Ga", 0.6669, 0.6671, 0.528], ["Ga", 0.8334, 0.9999, 0.5284], ["Ga", 0.6672, 0.1653, 0.5288], ["Ga", 0.8338, 0.5008, 0.5277], ["Ga", 0.9992, 0.8318, 0.5277], ["Ga", 0.9994, 0.3336, 0.5281], ["N", 0.0, 0.5, 0.5148], ["N", 0.1667, 0.8333, 0.5148], ["N", 0.0, 0.0, 0.5148], ["N", 0.1667, 0.3333, 0.5148], ["N", 0.3333, 0.6667, 0.5148], ["N", 0.3333, 0.1667, 0.5148], ["N", 0.5, 0.5, 0.5148], ["N", 0.6667, 0.8333, 0.5148], ["N", 0.5, 0.0, 0.5148], ["N", 0.6667, 0.3333, 0.5148], ["N", 0.8333, 0.6667, 0.5148], ["N", 0.8333, 0.1667, 0.5148], ["Ga", 0.0, 0.5, 0.4742], ["Ga", 0.1667, 0.8333, 0.4742], ["Ga", 0.0, 0.0, 0.4742], ["Ga", 0.1667, 0.3333, 0.4742], ["Ga", 0.3333, 0.6667, 0.4742], ["Ga", 0.3333, 0.1667, 0.4742], ["Ga", 0.5, 0.5, 0.4742], ["Ga", 0.6667, 0.8333, 0.4742], ["Ga", 0.5, 0.0, 0.4742], ["Ga", 0.6667, 0.3333, 0.4742], ["Ga", 0.8333, 0.6667, 0.4742], ["Ga", 0.8333, 0.1667, 0.4742], ["N", 0.1667, 0.6667, 0.4609], ["N", 0.3333, 1.0, 0.4609], ["N", 0.1667, 0.1667, 0.4609], ["N", 0.3333, 0.5, 0.4609], ["N", 0.5, 0.8333, 0.4609], ["N", 0.5, 0.3333, 0.4609], ["N", 0.6667, 0.6667, 0.4609], ["N", 0.8333, 1.0, 0.4609], ["N", 0.6667, 0.1667, 0.4609], ["N", 0.8333, 0.5, 0.4609], ["N", 0.0, 0.8333, 0.4609], ["N", 1.0, 0.3333, 0.4609], ["Ga", 0.1667, 0.6667, 0.4203], ["Ga", 0.3333, 1.0, 0.4203], ["Ga", 0.1667, 0.1667, 0.4203], ["Ga", 0.3333, 0.5, 0.4203], ["Ga", 0.5, 0.8333, 0.4203], ["Ga", 0.5, 0.3333, 0.4203], ["Ga", 0.6667, 0.6667, 0.4203], ["Ga", 0.8333, 1.0, 0.4203], ["Ga", 0.6667, 0.1667, 0.4203], ["Ga", 0.8333, 0.5, 0.4203], ["Ga", 0.0, 0.8333, 0.4203], ["Ga", 1.0, 0.3333, 0.4203], ["N", 0.0, 0.5, 0.407], ["N", 0.1667, 0.8333, 0.407], ["N", 0.0, 0.0, 0.407], ["N", 0.1667, 0.3333, 0.407], ["N", 0.3333, 0.6667, 0.407], ["N", 0.3333, 0.1667, 0.407], ["N", 0.5, 0.5, 0.407], ["N", 0.6667, 0.8333, 0.407], ["N", 0.5, 0.0, 0.407], ["N", 0.6667, 0.3333, 0.407], ["N", 0.8333, 0.6667, 0.407], ["N", 0.8333, 0.1667, 0.407], ["Ga", 0.0, 0.5, 0.3664], ["Ga", 0.1667, 0.8333, 0.3664], ["Ga", 0.0, 0.0, 0.3664], ["Ga", 0.1667, 0.3333, 0.3664], ["Ga", 0.3333, 0.6667, 0.3664], ["Ga", 0.3333, 0.1667, 0.3664], ["Ga", 0.5, 0.5, 0.3664], ["Ga", 0.6667, 0.8333, 0.3664], ["Ga", 0.5, 0.0, 0.3664], ["Ga", 0.6667, 0.3333, 0.3664], ["Ga", 0.8333, 0.6667, 0.3664], ["Ga", 0.8333, 0.1667, 0.3664], ["N", 0.1667, 0.6667, 0.3532], ["N", 0.3333, 1.0, 0.3532], ["N", 0.1667, 0.1667, 0.3532], ["N", 0.3333, 0.5, 0.3532], ["N", 0.5, 0.8333, 0.3532], ["N", 0.5, 0.3333, 0.3532], ["N", 0.6667, 0.6667, 0.3532], ["N", 0.8333, 1.0, 0.3532], ["N", 0.6667, 0.1667, 0.3532], ["N", 0.8333, 0.5, 0.3532], ["N", 0.0, 0.8333, 0.3532], ["N", 1.0, 0.3333, 0.3532], ["H", 0.3333, 1.0, 0.332], ["H", 0.1667, 0.1667, 0.332], ["H", 0.3333, 0.5, 0.332], ["H", 0.5, 0.8333, 0.332], ["H", 0.6667, 0.6667, 0.332], ["H", 0.6667, 0.1667, 0.332], ["H", 0.8333, 0.5, 0.332], ["H", 0.0, 0.8333, 0.332], ["H", 1.0, 0.3333, 0.332], ["Ga", 0.0025, 0.502, 0.0001], ["Ga", 0.1601, 0.8285, 0.9994], ["Ga", 0.0001, 0.0078, 0.0003], ["Ga", 0.1684, 0.3383, 0.0002], ["Ga", 0.3402, 0.6676, 0.0009], ["Ga", 0.3309, 0.1683, 0.0016], ["Ga", 0.5024, 0.5023, 0.0003], ["Ga", 0.6715, 0.8339, 0.0007], ["Ga", 0.493, 0.0012, 0.9997], ["Ga", 0.6662, 0.333, 0.9995], ["Ga", 0.8333, 0.6658, 0.0004], ["Ga", 0.8397, 0.1751, 0.9986], ["N", 0.1705, 0.6666, 0.0129], ["N", 0.3274, 0.9962, 0.0135], ["N", 0.166, 0.1716, 0.0139], ["N", 0.3368, 0.5017, 0.0138], ["N", 0.5059, 0.8407, 0.0129], ["N", 0.5006, 0.3345, 0.0134], ["N", 0.6688, 0.6695, 0.0146], ["N", 0.8306, 0.0046, 0.0135], ["N", 0.6654, 0.1639, 0.0122], ["N", 0.8354, 0.4988, 0.0129], ["N", 0.9986, 0.8373, 0.0127], ["N", 0.002, 0.3384, 0.0144], ["Ga", 0.167, 0.6663, 0.0536], ["Ga", 0.3324, 0.9991, 0.0539], ["Ga", 0.1663, 0.1676, 0.054], ["Ga", 0.3337, 0.4998, 0.0539], ["Ga", 0.5016, 0.8351, 0.0537], ["Ga", 0.5004, 0.334, 0.0537], ["Ga", 0.6668, 0.6671, 0.0542], ["Ga", 0.8325, 0.0009, 0.0537], ["Ga", 0.6668, 0.1658, 0.0531], ["Ga", 0.8336, 0.4994, 0.0536], ["Ga", 0.9997, 0.8342, 0.0534], ["Ga", 0.0002, 0.3339, 0.054], ["N", 0.0, 0.5, 0.0671], ["N", 0.1667, 0.8333, 0.0671], ["N", 0.0, 0.0, 0.0671], ["N", 0.1667, 0.3333, 0.0671], ["N", 0.3333, 0.6667, 0.0671], ["N", 0.3333, 0.1667, 0.0671], ["N", 0.5, 0.5, 0.0671], ["N", 0.6667, 0.8333, 0.0671], ["N", 0.5, 0.0, 0.0671], ["N", 0.6667, 0.3333, 0.0671], ["N", 0.8333, 0.6667, 0.0671], ["N", 0.8333, 0.1667, 0.0671], ["Ga", 0.0, 0.5, 0.1077], ["Ga", 0.1667, 0.8333, 0.1077], ["Ga", 0.0, 0.0, 0.1077], ["Ga", 0.1667, 0.3333, 0.1077], ["Ga", 0.3333, 0.6667, 0.1077], ["Ga", 0.3333, 0.1667, 0.1077], ["Ga", 0.5, 0.5, 0.1077], ["Ga", 0.6667, 0.8333, 0.1077], ["Ga", 0.5, 0.0, 0.1077], ["Ga", 0.6667, 0.3333, 0.1077], ["Ga", 0.8333, 0.6667, 0.1077], ["Ga", 0.8333, 0.1667, 0.1077], ["N", 0.1667, 0.6667, 0.121], ["N", 0.3333, 1.0, 0.121], ["N", 0.1667, 0.1667, 0.121], ["N", 0.3333, 0.5, 0.121], ["N", 0.5, 0.8333, 0.121], ["N", 0.5, 0.3333, 0.121], ["N", 0.6667, 0.6667, 0.121], ["N", 0.8333, 1.0, 0.121], ["N", 0.6667, 0.1667, 0.121], ["N", 0.8333, 0.5, 0.121], ["N", 0.0, 0.8333, 0.121], ["N", 1.0, 0.3333, 0.121], ["Ga", 0.1667, 0.6667, 0.1616], ["Ga", 0.3333, 1.0, 0.1616], ["Ga", 0.1667, 0.1667, 0.1616], ["Ga", 0.3333, 0.5, 0.1616], ["Ga", 0.5, 0.8333, 0.1616], ["Ga", 0.5, 0.3333, 0.1616], ["Ga", 0.6667, 0.6667, 0.1616], ["Ga", 0.8333, 1.0, 0.1616], ["Ga", 0.6667, 0.1667, 0.1616], ["Ga", 0.8333, 0.5, 0.1616], ["Ga", 0.0, 0.8333, 0.1616], ["Ga", 1.0, 0.3333, 0.1616], ["N", 0.0, 0.5, 0.1749], ["N", 0.1667, 0.8333, 0.1749], ["N", 0.0, 0.0, 0.1749], ["N", 0.1667, 0.3333, 0.1749], ["N", 0.3333, 0.6667, 0.1749], ["N", 0.3333, 0.1667, 0.1749], ["N", 0.5, 0.5, 0.1749], ["N", 0.6667, 0.8333, 0.1749], ["N", 0.5, 0.0, 0.1749], ["N", 0.6667, 0.3333, 0.1749], ["N", 0.8333, 0.6667, 0.1749], ["N", 0.8333, 0.1667, 0.1749], ["Ga", 0.0, 0.5, 0.2155], ["Ga", 0.1667, 0.8333, 0.2155], ["Ga", 0.0, 0.0, 0.2155], ["Ga", 0.1667, 0.3333, 0.2155], ["Ga", 0.3333, 0.6667, 0.2155], ["Ga", 0.3333, 0.1667, 0.2155], ["Ga", 0.5, 0.5, 0.2155], ["Ga", 0.6667, 0.8333, 0.2155], ["Ga", 0.5, 0.0, 0.2155], ["Ga", 0.6667, 0.3333, 0.2155], ["Ga", 0.8333, 0.6667, 0.2155], ["Ga", 0.8333, 0.1667, 0.2155], ["N", 0.1667, 0.6667, 0.2287], ["N", 0.3333, 1.0, 0.2287], ["N", 0.1667, 0.1667, 0.2287], ["N", 0.3333, 0.5, 0.2287], ["N", 0.5, 0.8333, 0.2287], ["N", 0.5, 0.3333, 0.2287], ["N", 0.6667, 0.6667, 0.2287], ["N", 0.8333, 1.0, 0.2287], ["N", 0.6667, 0.1667, 0.2287], ["N", 0.8333, 0.5, 0.2287], ["N", 0.0, 0.8333, 0.2287], ["N", 1.0, 0.3333, 0.2287], ["H", 0.3333, 1.0, 0.2499], ["H", 0.1667, 0.1667, 0.2499], ["H", 0.3333, 0.5, 0.2499], ["H", 0.5, 0.8333, 0.2499], ["H", 0.6667, 0.6667, 0.2499], ["H", 0.6667, 0.1667, 0.2499], ["H", 0.8333, 0.5, 0.2499], ["H", 0.0, 0.8333, 0.2499], ["H", 1.0, 0.3333, 0.2499], ["O", 0.6304, 0.2844, 0.9638], ["O", 0.0478, 0.358, 0.6646], ["O", 0.5259, 0.5349, 0.9634], ["O", 0.0507, 0.2504, 0.8659], ["O", 0.3384, 0.4742, 0.6749], ["Si", 0.7362, 0.7568, 0.8539], ["O", 0.6838, 0.055, 0.8747], ["O", 0.9711, 0.5059, 0.6221], ["O", 0.2425, 0.2448, 0.7971], ["Si", 0.9375, 0.312, 0.692], ["O", 0.6621, 0.4536, 0.6612], ["O", 0.0134, 0.5033, 0.9573], ["O", 0.2017, 0.6384, 0.6605], ["Si", 0.7474, 0.8882, 0.7394], ["O", 0.5996, 0.6883, 0.6917], ["O", 0.7855, 0.6258, 0.6192], ["Si", 0.6769, 0.0269, 0.9076], ["O", 0.1625, 0.3758, 0.9637], ["O", 0.9015, 0.9685, 0.7272], ["O", 0.4413, 0.9263, 0.8484], ["O", 0.9423, 0.8747, 0.9276], ["O", 0.2181, 0.9665, 0.9227], ["O", 0.0987, 0.114, 0.9009], ["Si", 0.3482, 0.0694, 0.9426], ["O", 0.5662, 0.6625, 0.8629], ["Si", 0.6261, 0.3243, 0.8312], ["O", 0.0537, 0.1723, 0.7584], ["Si", 0.0244, 0.3553, 0.9487], ["O", 0.8815, 0.2364, 0.9624], ["O", 0.2883, 0.1456, 0.6197], ["O", 0.4749, 0.466, 0.7206], ["O", 0.5182, 0.838, 0.6657], ["O", 0.9685, 0.6637, 0.7852], ["Si", 0.2818, 0.8175, 0.842], ["O", 0.045, 0.3622, 0.9152], ["O", 0.7457, 0.934, 0.7713], ["O", 0.6678, 0.3568, 0.6179], ["O", 0.3509, 0.9762, 0.7092], ["O", 0.6735, 0.6398, 0.9169], ["Si", 0.4215, 0.507, 0.8679], ["O", 0.0948, 0.1598, 0.6512], ["O", 0.4031, 0.7127, 0.9649], ["O", 0.4096, 0.9721, 0.9586], ["O", 0.9772, 0.0623, 0.8099], ["O", 0.1078, 0.7684, 0.9634], ["Ti", 0.0405, 0.0823, 0.8637], ["O", 0.1682, 0.3805, 0.62], ["Si", 0.0837, 0.9674, 0.9102], ["Si", 0.3379, 0.3704, 0.7012], ["Si", 0.036, 0.2542, 0.6387], ["O", 0.6674, 0.9728, 0.823], ["O", 0.7963, 0.2835, 0.6737], ["Si", 0.0968, 0.1181, 0.7853], ["O", 0.5311, 0.885, 0.9144], ["O", 0.0123, 0.9582, 0.617], ["Ti", 0.7964, 0.4104, 0.6506], ["O", 0.4661, 0.1754, 0.9216], ["Si", 0.081, 0.5451, 0.8373], ["O", 0.7087, 0.4076, 0.915], ["Si", 0.1138, 0.3921, 0.8846], ["Si", 0.9025, 0.5384, 0.8076], ["Si", 0.8591, 0.942, 0.9428], ["Si", 0.5187, 0.8366, 0.6323], ["Ti", 0.2787, 0.8085, 0.7242], ["O", 0.0504, 0.4755, 0.8673], ["O", 0.4712, 0.4211, 0.8875], ["Si", 0.3217, 0.2717, 0.8267], ["O", 0.211, 0.1447, 0.8466], ["Ti", 0.2662, 0.5269, 0.6486], ["O", 0.1886, 0.3052, 0.7156], ["Si", 0.6741, 0.6408, 0.9498], ["Ti", 0.3863, 0.8082, 0.9384], ["Ti", 0.7865, 0.9299, 0.8072], ["Ti", 0.138, 0.8369, 0.7844], ["Si", 0.6074, 0.0371, 0.8453], ["O", 0.7552, 0.5701, 0.7139], ["O", 0.2836, 0.4955, 0.8834], ["O", 0.4891, 0.9547, 0.6199], ["O", 0.6433, 0.9123, 0.7182], ["O", 0.3643, 0.2508, 0.687], ["O", 0.8006, 0.6288, 0.9637], ["O", 0.0514, 0.8978, 0.879], ["O", 0.1537, 0.7978, 0.618], ["O", 0.1865, 0.7757, 0.8696], ["O", 0.2202, 0.8758, 0.8178], ["O", 0.6542, 0.8409, 0.6192], ["Si", 0.1433, 0.055, 0.6365], ["O", 0.9597, 0.4388, 0.7123], ["O", 0.9257, 0.5819, 0.6693], ["O", 0.8068, 0.6731, 0.8692], ["O", 0.6702, 0.4079, 0.8595], ["O", 0.9685, 0.0451, 0.9651], ["O", 0.974, 0.6169, 0.8386], ["O", 0.9817, 0.6517, 0.9123], ["O", 0.6794, 0.7176, 0.7422], ["O", 0.2176, 0.685, 0.9244], ["O", 0.4671, 0.2728, 0.8217], ["O", 0.382, 0.7298, 0.7116], ["Ti", 0.9249, 0.5834, 0.7082], ["O", 0.7406, 0.7544, 0.8198], ["Si", 0.6295, 0.2615, 0.9314], ["O", 0.2427, 0.6596, 0.8309], ["Si", 0.6408, 0.4906, 0.6295], ["O", 0.2603, 0.8234, 0.7611], ["O", 0.5002, 0.4811, 0.619], ["O", 0.691, 0.1622, 0.9227], ["O", 0.8418, 0.9249, 0.8592], ["O", 0.9352, 0.1848, 0.7073], ["Si", 0.0738, 0.6558, 0.9395], ["Si", 0.6278, 0.6056, 0.717], ["Si", 0.536, 0.7929, 0.6969], ["O", 0.9959, 0.4577, 0.8098], ["O", 0.3623, 0.4258, 0.8386], ["O", 0.6389, 0.1853, 0.8333], ["O", 0.1384, 0.064, 0.7157], ["O", 0.1139, 0.9821, 0.7772], ["O", 0.3821, 0.6749, 0.6214], ["O", 0.8961, 0.1884, 0.6208], ["Si", 0.0406, 0.1378, 0.7249], ["O", 0.1657, 0.9708, 0.6618], ["O", 0.0888, 0.7321, 0.7149], ["Ti", 0.0748, 0.6684, 0.6428], ["O", 0.8028, 0.0068, 0.9197], ["Ti", 0.2613, 0.0641, 0.6935], ["Ti", 0.0007, 0.7134, 0.8767], ["Ti", 0.659, 0.501, 0.8915], ["O", 0.2965, 0.1381, 0.965], ["O", 0.7382, 0.4308, 0.8074], ["O", 0.7188, 0.8134, 0.9599]]}, "definitions": "The barrier for holes is the channel's valence edge less the insulator's, and that for electrons is the insulator's conduction edge less the channel's. By our own rule, the glass's valence edge passes over one filled level for every 20 anions, which in oxides usually puts it 0.2 to 0.7 eV under the highest, and with nitrogen can put it further. Its conduction edge passes over up to as many empty levels that are spread over fewer than ten atoms.", "run_times": ["r²SCAN and HSE06 on the channel's crystal (4 atoms): 11 s on 16 vCPUs (Intel Xeon).", "melt, quench and vibrations of the glass with PET-MAD, 6 runs (111 atoms): 951 to 2,157 s each on 4 vCPUs (AMD EPYC, Intel Xeon).", "r²SCAN relaxation of the glass in the DFT code, 6 runs (111 atoms): 108 to 285 s each on 16 vCPUs (AMD EPYC).", "levels of the glass in the DFT code, once with HSE06 and twice with dielectric-dependent PBE0, 6 runs (111 atoms): 272 to 908 s each on 16 vCPUs (AMD EPYC, Intel Xeon).", "melt and quench of the insulator on the channel with PET-MAD, 10 runs (297 atoms): 1,196 to 1,668 s each on 16 vCPUs (AMD EPYC).", "r²SCAN relaxation of the stack in the DFT code, 10 runs (387 atoms): 305 to 554 s each on 16 vCPUs (AMD EPYC)."]}